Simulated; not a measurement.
{"formula": "InGaSe2", "space_group": "I4/mcm", "property": "vacancy", "of": {"defect": "Se vacancy", "charge": 0}, "method": {"name": "r²SCAN+rVV10 supercell, relaxed in a fixed cell", "program": "dft", "known_error": "In 25 pure metals the vacancy's energy was 0.3 eV from the measured one on average and up to 1.1 eV off; no alloy or metallic compound was checked, and of magnetic compounds only two oxides, whose O vacancies were 0.3 and 0.9 eV too high."}, "notes": ["It is in a supercell of 48 atoms that repeats every 11.0 Å.", "Its cell was run without spin, so no moment was looked for.", "In the compound the chemical potential of Se is at most its element's, and wherever it is lower, the vacancy costs less by as much.", "The remaining notes are on the crystal's structure and ground state.", "A real form can lie above another if it is made at high pressure or temperature. DFT can also misrank two forms, as r²SCAN puts rutile above anatase, and hcp Co above bcc."], "caution": "Some of these results are doubtful; see the notes after them.", "values": {"formation_energy_with_its_atom_put_in_its_element_eV": 2.53, "the_same_with_no_atom_moved_eV": 3.13, "element_as": "trigonal Se (space group P3_121)", "change_of_net_moment_muB": null}, "structure": {"cell": {"a": 8.016, "c": 6.296}, "sites": [["In", "4a", 0, 0, 0.25], ["Ga", "4b", 0, 0.5, 0.25], ["Se", "8h", 0.1632, 0.6632, 0]], "relaxed_in": "r²SCAN+rVV10", "starting_structure": "a calculated one from the Materials Project"}, "ground_state": {"method": "r²SCAN+rVV10", "program": "dft", "energy_above_hull_meV_per_atom": 86, "magnetic_order": "none"}, "notes_on_the_results": {"notes": ["Another defect let the crystal relax to a form that is 35 meV per atom lower, so the crystal is unstable at 0 K.", "Relaxing moves the nearest atoms: 2 Ga by 0.34 Å inwards. The only distance that shortens by 0.4 Å or more, to under 3.6 Å, is Ga–Ga, from 3.15 to 2.52 Å.", "The vacancy is set against the supercell relaxed without it, which lies 0.06 eV under the undistorted crystal. A learned potential (PET-OMat) finds the crystal itself ready to distort, as DFT does, so DFT started from the undistorted crystal. Other minima weren't looked for, and one may be lower.", "The remaining notes are on the crystal's structure and ground state.", "Another structure of this formula, one from the Materials Project in space group I4/mcm too but with its atoms arranged differently, lies 47 meV per atom below the crystal.", "The ground state's bands, in r²SCAN+rVV10, touch or overlap only slightly, and that functional can close a real gap."]}, "run_times": {"this_property": ["The learned potential PET-OMat, relaxations of a supercell with a vacancy (47 atoms, 1 defect position): 46 s on 16 vCPUs (AMD EPYC).", "r²SCAN+rVV10 relaxation in a fixed cell, 2 runs (16 k-points): 37 s (48 atoms, 5 steps) and 64 s (47 atoms, 9 steps) on 16 vCPUs (AMD EPYC).", "r²SCAN+rVV10 single point, 4 runs: from 34 s (47 atoms, 16 k-points) to 1.7 min (48 atoms, 135 k-points) on 16 vCPUs, summing to 4.5 min.", "r²SCAN+rVV10 single point (8 atoms, 96 k-points): 8 s on 4 vCPUs (AMD EPYC).", "Together these used 1.9 vCPU-hours.", "Its runs, timed or not, include those on the perfect crystal, but not any shared ones behind its element's energy."]}}